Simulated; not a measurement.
{"formula": "YPd2Al", "space_group": "P6_3/mmc", "property": "Bader charges", "method": {"name": "r²SCAN, with Bader's analysis of the density", "program": "our DFT code", "known_error": "In our tests on over 100 crystals, our DFT code's and VASP's mean charges of an element differed by 0.01 e in the median, and by about 0.3 e at most, in perchlorates, where our DFT code's match a calculation with all the electrons."}, "notes": ["A Bader charge is not an oxidation state: in a salt it's usually smaller, and in an alloy it also counts how the atoms share the space.", "Our own script averages the atoms' charges, and gives any maximum of the density on a bond between two like atoms of a non-metal or metalloid to those atoms.", "Electrons between the atoms, as in an electride, count as an atom's unless the density has a maximum there."], "caution": "The crystal's structure or ground state is in some doubt; see the notes after the results.", "structure": {"cell": {"a": 4.343, "c": 9.171}, "sites": [["Y", "2c", "1/3", "2/3", 0.25], ["Pd", "4f", "1/3", "2/3", 0.5777], ["Al", "2a", 0, 0, 0]], "relaxed_in": "r²SCAN", "starting_structure": "a calculated one from the Materials Project"}, "values": {"mean_charges_e": {"Y": 1.77, "Pd": -1.6, "Al": 1.44}, "mean_basin_volumes_Å3": {"Y": 15.1, "Pd": 24.8, "Al": 10.3}}, "ground_state": {"method": "r²SCAN", "program": "our DFT code", "energy_above_hull_meV_per_atom": 0, "magnetic_order": "none"}, "notes_on_the_results": {"notes": ["The remaining notes are on the crystal's structure and ground state.", "Learned potentials relaxed some other structures of this formula and put them higher, and DFT didn't calculate them, so one may still be lower."]}, "run_times": {"this_property": ["Our DFT code, r²SCAN single point with Bader charges (8 atoms, 864 k-points): 14 s on 4 vCPUs (AMD EPYC)."]}}